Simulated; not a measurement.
{"formula": "Ti3Nb2Ga", "space_group": "P-3m1", "property": "relaxed structure and formation energy", "method": {"name": "r²SCAN", "program": "dft", "known_error": "On alloys and other crystals with few anions or none in our tests, it missed measured formation enthalpies by 0.05 eV per atom and volumes by 1.5% on average. Its competing phases and elements may have used any of our builds. Put on one zero, their energies agreed within 0.13 meV per atom in nine of ten, but about one magnetic run in fifty ended in another state."}, "notes": ["A learned potential took the relaxation's first steps, and DFT finished it. No distortion of lower symmetry was looked for, except any that an order of spins or orbitals brings, so the crystal may be unstable against one.", "The hull is built from a list of measured and predicted phases of these elements, in the same method. Most of those were relaxed by a learned potential and then loosely by DFT, which in a few left the potential's cell as it was.", "In our tests the cohesive energies of 22 transition metals missed by 0.4 eV per atom on average, and a compound carries its elements' errors in proportion.", "The states at the Fermi level are averaged over about 0.1 eV.", "A label such as Ti1 counts that element's sites, in the structure's order.", "The formation energy is relative to ω-Ti (lower in r²SCAN than its usual form), bcc Nb and α-Ga.", "Our list of phases has no other structure of this formula, so none was compared."], "caution": "Some of these results are doubtful; see the notes after them.", "structure": {"cell": {"a": 4.579, "c": 5.586}, "sites": [["Ti", "1a", 0, 0, 0], ["Ti", "2d", "1/3", "2/3", 0.3082], ["Nb", "2d", "1/3", "2/3", 0.8117], ["Ga", "1b", 0, 0, 0.5]], "relaxed_in": "r²SCAN", "before_relaxation": {"source": "a calculated one from the Alexandria database", "space_group": "P-3m1", "cell": {"a": 4.586, "c": 5.554}, "sites": [["Ti", "1a", 0, 0, 0], ["Ti", "2d", "1/3", "2/3", 0.2978], ["Nb", "2d", "1/3", "2/3", 0.803], ["Ga", "1b", 0, 0, 0.5]]}}, "values": {"formation_energy_eV_per_atom": -0.156, "energy_above_hull_meV_per_atom": 84, "cohesive_energy_eV_per_atom": 5.12, "band_gap_eV": 0.0, "states_at_fermi_level_per_eV_per_atom": 0.58, "unenhanced_sommerfeld_coefficient_mJ_per_K2_per_mol_of_atoms": 1.37, "density_g_per_cm3": 6.53, "volume_Å3_per_atom": 16.9, "magnetic_order": "antiferromagnetic", "kind_of_order_is_decided_in_this_method": true, "net_moment_μB_per_formula_unit": 0.0, "dimensions_of_bonding": 3, "is_polar": false, "nearest_neighbours_Å": {"Ti–Nb": 2.73, "Ti–Ga": 2.79}, "neighbours": {"Ti1": "2 Ga at 2.79 Å, 6 Nb at 2.85 Å and 6 Ti at 3.15 Å", "Ti2": "5 Nb (3 at 2.73, 1 at 2.77 and 1 at 2.81 Å), 3 Ga at 2.85 Å and 6 Ti (3 at 3.15 and 3 at 3.40 Å)", "Nb": "8 Ti at 2.73 to 2.85 Å, 3 Ga at 3.17 Å and 3 Nb at 3.38 Å", "Ga": "8 Ti (2 at 2.79 and 6 at 2.85 Å) and 6 Nb at 3.17 Å"}, "lowest_mixture_of_other_formulas": [{"formula": "Ti2NbGa", "space_group": "Cmcm", "share_of_atoms": 0.667, "formation_energy_eV_per_atom": -0.36, "structure_is_by_analogy": true}, {"formula": "Nb", "share_of_atoms": 0.167}, {"formula": "Ti", "share_of_atoms": 0.167}], "energy_above_that_mixture_meV_per_atom": 84}, "notes_on_the_results": {"notes": ["Only some starts reach its moments, and DFT often gives such a metal moments that the real one lacks, so this one's may not be real."]}, "run_times": {"relaxation_and_ground_state": ["The learned potential PET-MAD, first guess at the structure, which DFT may not use (6 atoms): 10 s on 4 vCPUs (AMD EPYC).", "r²SCAN single point, 21 runs: from 8 s (6 atoms, 448 k-points, light settings) to 35 s (6 atoms, 448 k-points, spin-polarised, light settings) on 4 vCPUs (Intel Xeon), summing to 6.5 min.", "r²SCAN single point, 5 runs (12 atoms, spin-polarised): from 16 s (576 k-points) to 32 s (224 k-points, light settings) on 16 vCPUs (Intel Xeon), summing to 1.7 min.", "r²SCAN relaxation, 2 runs (6 atoms, 448 k-points, 6 steps): 15 to 17 s each on 4 vCPUs (Intel Xeon).", "r²SCAN relaxation, 3 runs: from 10 s (6 atoms, 972 k-points, 4 steps) to 25 s (12 atoms, 243 k-points, spin-polarised, 5 steps) on 16 vCPUs (Intel Xeon), summing to 50 s.", "r²SCAN single point (6 atoms, 100 k-points, spin-polarised): 22 s on 4 vCPUs (Intel Xeon).", "r²SCAN single point with band energies (12 atoms, 576 k-points, bands at 139 k-points, spin-polarised): 29 s on 16 vCPUs (Intel Xeon).", "Together these used 79 vCPU-minutes."]}}